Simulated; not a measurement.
{"material": "amorphous SiO₂/largely crystalline HfO₂ with an oxide layer of Pr", "family": "dipole layers between amorphous silica and largely crystalline hafnia", "design": {"dopant": "Pr", "codopant": null, "share": 50}, "added_cations_1e14_per_cm2": {"Pr": 7.26}, "method": "Learned potentials made this structure. NEP89 quenched the two films, and PET-MAD relaxed them, and then, with every mass set to 25 u, melted the middle of the stack at 5000 K, held it at 3200 K for 4.5 ps, cooled it to 1400 K in 9 ps and then to 100 K, and relaxed it. r²SCAN in our DFT code at 500 eV (PAW, Γ point, dipole correction) then relaxed it for up to 12 steps, towards 0.12 eV/Å. Atoms tagged 0 stayed where the potentials put them, and those tagged 2 moved as one body. The undoped stacks' and crystalline oxides' values were calculated beforehand in our DFT code, with the same PAW files. A threshold shift is the vacuum step of a blank, which is the same stack with a layer of HfO₂, less this stack's. The learned potential is poor for open 4f shells, so it melted La in place of Pr, and only the DFT relaxation tells the two apart. There Pr is trivalent, with its 4f electrons held in the core, so their levels are left out of the gap.", "check_against_measurements": "This method missed its check: for six elements, differences between mean shifts were 0.32 V off, where 0.25 was allowed and predicting no change gives 0.44. That supports a large change's direction, and not its size. The other quantities are unchecked. No measured shift was compared for Pr.", "limits": "There is no silicon channel, gate metal or fixed charge, and the layer was put at the interface by hand. The potentials have no explicit long-range electrostatics. PET-MAD's energies favour large dipoles more than r²SCAN's do, so it probably exaggerates differences between layers. The slab's free faces can set its gap. The melt's height is fixed by an assumed volume for each oxide, which the added thickness mostly repeats.", "note": "This is one small glass. Its step scatters from glass to glass by 0.6 to 1.2 V, depending on the layer, so only the mean of many is a prediction. A state's shares are as our DFT code divides it among the atoms, and another division would give other shares.", "caution": "Some of these results are doubtful; see the notes after them.", "zero_of_the_shifts": "The blank only adds HfO₂ to HfO₂, which should shift nothing, yet its vacuum step lies 0.26 ± 0.05 V from that of the stack with no layer, for an unknown cause. So the zero of these shifts is unsure by about that much, and those from the blank were mostly more negative than the measured ones.", "threshold_shift_of_all_cells_V": {"mean": -0.682, "standard_error": 0.071, "cells": 128, "mean_from_the_stack_with_no_layer": -0.417}, "r2SCAN": {"vacuum_step_hafnia_less_silica_eV": -2.148, "slab_gap_eV": 3.836, "highest_filled_state_shares": {"Si": 0.04, "O": 0.95, "Hf": 0.0, "Pr": 0.02}, "lowest_empty_state_shares": {"Si": 0.0, "O": 0.39, "Hf": 0.6, "Pr": 0.0}, "threshold_shift_V": 0.307, "largest_force_left_eV_per_angstrom": 0.091, "dopants": {"Pr": {"effective_coordination_number": 5.43, "oxygen_bond_angstrom": 2.413, "share_of_its_oxygens_on_Si": 0.53, "share_of_its_oxygens_on_Hf": 0.47}}, "Si_O_Si_bridges": 40, "oxygens_on_one_Si": 17, "O_O_bonds": 0}, "structure_from_the_learned_potentials": {"cell_angstrom": [10.5, 10.5, 30.0], "elements": "Si O O O O Si Si O O O Si O Si O O Si Si O Si Si O O O O O O O Si O O Si O O O O O O O Si O Si Si O O Si O Si O O O O Si O O O O Si O O O Si O O Si O O Si O O Si Si Si O O O O Hf O O Hf Hf O O O O O Hf O O O O O Hf O O O Hf O O O O O O Hf O O Hf Hf Hf O O O O O Hf O O Hf Hf Hf O O Hf O O Hf O O O O Hf Hf O O Hf O Hf O Hf Hf O Hf Hf O O Pr O Pr Pr O Pr Pr Pr O O Pr O O O O O O Pr O", "tags": "11111010010010001101010101001101001111001001101010010010000111100101101111211121121112111212112221221111212212122111111222222121212211222212222211111111111111111111", "positions_angstrom": [[1.193, 1.154, 15.701], [4.074, 8.052, 12.279], [3.71, 1.86, 9.923], [8.779, 0.334, 18.693], [6.404, 7.763, 16.003], [1.683, 9.349, 6.115], [9.09, 6.978, 9.764], [3.358, 4.165, 8.711], [4.925, 0.256, 5.873], [8.464, 8.324, 10.287], [9.61, 0.079, 6.3], [5.833, 0.377, 8.34], [4.215, 4.262, 12.976], [0.012, 7.313, 8.992], [5.95, 8.423, 5.543], [5.747, 9.278, 8.61], [8.645, 2.352, 10.179], [0.025, 4.05, 12.248], [7.364, 8.308, 6.388], [6.843, 4.385, 13.688], [2.105, 6.207, 7.959], [10.272, 2.547, 10.162], [8.967, 1.576, 6.122], [6.496, 5.472, 14.84], [4.511, 8.769, 7.664], [5.399, 9.104, 10.19], [7.072, 8.589, 7.971], [4.584, 9.181, 6.07], [8.289, 1.114, 11.135], [5.702, 4.774, 12.592], [1.116, 0.447, 8.42], [3.865, 3.976, 14.524], [8.209, 4.13, 6.812], [3.106, 8.949, 5.392], [7.671, 5.523, 17.079], [1.502, 7.547, 12.375], [8.156, 3.758, 10.864], [5.96, 9.671, 12.854], [8.014, 2.541, 7.044], [8.266, 6.064, 8.712], [7.32, 6.461, 15.784], [0.682, 6.831, 7.587], [0.907, 7.991, 6.509], [1.833, 2.249, 11.688], [4.875, 9.411, 11.697], [1.533, 2.036, 8.405], [9.005, 1.326, 17.287], [8.243, 2.182, 8.616], [1.521, 4.629, 10.198], [2.145, 10.183, 7.427], [6.48, 2.259, 6.636], [3.358, 1.684, 11.463], [10.131, 0.107, 7.857], [10.202, 5.732, 6.931], [0.168, 1.103, 17.033], [7.892, 6.78, 6.218], [8.597, 5.654, 7.162], [3.987, 2.076, 7.445], [8.492, 9.428, 5.98], [9.392, 6.082, 11.09], [0.871, 3.377, 11.003], [3.242, 6.606, 10.292], [8.317, 4.866, 13.22], [5.31, 1.259, 7.077], [0.48, 10.253, 5.421], [3.134, 5.425, 12.562], [3.064, 2.584, 8.643], [4.195, 2.764, 12.317], [3.419, 5.391, 17.492], [2.675, 5.5, 9.278], [2.891, 6.936, 11.884], [9.073, 4.704, 11.817], [2.185, 3.25, 18.945], [9.348, 2.656, 18.542], [2.053, 9.331, 22.794], [5.464, 8.295, 19.565], [2.536, 7.13, 17.2], [8.882, 6.94, 15.493], [9.051, 9.331, 22.793], [3.895, 9.617, 19.07], [1.783, 6.728, 20.522], [3.803, 9.005, 24.607], [4.062, 2.686, 20.474], [3.884, 0.111, 20.948], [0.214, 7.933, 20.706], [2.048, 1.358, 22.593], [0.341, 4.019, 19.032], [5.392, 3.128, 17.899], [3.702, 5.651, 20.714], [5.552, 4.079, 22.793], [0.199, 0.219, 20.857], [9.053, 4.083, 22.796], [5.562, 6.591, 20.474], [6.728, 2.849, 14.149], [3.802, 1.312, 24.547], [0.301, 6.564, 24.557], [3.804, 10.444, 23.076], [0.173, 4.615, 16.834], [7.302, 6.563, 24.552], [2.053, 4.083, 22.791], [0.286, 5.306, 20.953], [7.352, 0.279, 20.999], [5.425, 0.423, 18.715], [5.693, 1.408, 20.469], [0.305, 3.753, 24.606], [3.864, 8.729, 17.192], [5.552, 7.858, 24.183], [0.301, 10.446, 23.077], [7.381, 3.8, 18.316], [7.301, 3.753, 24.608], [0.322, 2.687, 20.6], [0.301, 9.006, 24.606], [9.05, 1.359, 22.596], [7.238, 2.722, 20.084], [4.054, 4.18, 18.929], [2.261, 0.363, 18.94], [0.39, 2.098, 14.642], [9.061, 1.486, 20.443], [9.167, 6.613, 20.454], [9.051, 7.859, 24.183], [9.053, 6.61, 22.599], [3.803, 6.563, 24.555], [5.551, 2.607, 24.182], [5.55, 1.358, 22.596], [0.302, 1.313, 24.549], [2.167, 1.691, 20.431], [7.3, 9.004, 24.607], [8.863, 7.724, 18.732], [5.55, 6.606, 22.599], [8.511, 0.085, 16.217], [9.052, 2.608, 24.182], [2.051, 7.86, 24.186], [9.025, 5.113, 19.061], [7.356, 5.956, 21.041], [0.302, 5.198, 23.084], [5.553, 9.329, 22.79], [3.803, 5.196, 23.081], [7.303, 1.312, 24.553], [9.69, 6.316, 17.321], [7.303, 5.195, 23.081], [2.051, 6.61, 22.602], [2.052, 2.608, 24.178], [7.303, 10.446, 23.079], [3.802, 3.754, 24.606], [3.769, 0.158, 11.851], [9.874, 9.86, 11.042], [1.646, 10.174, 15.229], [0.296, 9.458, 18.81], [7.7, 0.534, 13.926], [7.712, 2.345, 16.893], [4.455, 8.775, 14.846], [6.955, 9.45, 17.576], [0.431, 8.358, 14.433], [1.224, 10.391, 9.903], [2.51, 2.096, 16.032], [1.485, 4.012, 14.928], [1.065, 6.031, 18.724], [5.711, 0.074, 15.576], [5.845, 5.196, 19.132], [2.532, 8.087, 19.278], [9.483, 9.73, 13.342], [2.621, 7.198, 15.241], [4.943, 2.236, 15.826], [0.561, 7.816, 16.921]]}, "structure_after_r2SCAN": {"cell_angstrom": [10.5, 10.5, 30.0], "elements": "Si O O O O Si Si O O O Si O Si O O Si Si O Si Si O O O O O O O Si O O Si O O O O O O O Si O Si Si O O Si O Si O O O O Si O O O O Si O O O Si O O Si O O Si O O Si Si Si O O O O Hf O O Hf Hf O O O O O Hf O O O O O Hf O O O Hf O O O O O O Hf O O Hf Hf Hf O O O O O Hf O O Hf Hf Hf O O Hf O O Hf O O O O Hf Hf O O Hf O Hf O Hf Hf O Hf Hf O O Pr O Pr Pr O Pr Pr Pr O O Pr O O O O O O Pr O", "tags": "11111010010010001101010101001101001111001001101010010010000111100101101111211121121112111212112221221111212212122111111222222121212211222212222211111111111111111111", "positions_angstrom": [[1.326, 1.345, 15.616], [4.113, 8.085, 12.28], [3.736, 1.888, 9.927], [8.93, 0.628, 18.601], [6.634, 7.994, 15.878], [1.683, 9.349, 6.115], [9.09, 6.993, 9.755], [3.358, 4.165, 8.711], [4.925, 0.256, 5.873], [8.442, 8.329, 10.272], [9.61, 0.079, 6.3], [5.833, 0.377, 8.34], [4.301, 4.318, 12.968], [0.012, 7.313, 8.992], [5.95, 8.423, 5.543], [5.747, 9.278, 8.61], [8.629, 2.406, 10.179], [0.061, 4.073, 12.244], [7.364, 8.308, 6.388], [6.908, 4.503, 13.69], [2.105, 6.207, 7.959], [10.265, 2.529, 10.191], [8.967, 1.576, 6.122], [6.629, 5.661, 14.8], [4.511, 8.769, 7.664], [5.408, 9.112, 10.188], [7.072, 8.589, 7.971], [4.584, 9.181, 6.07], [8.228, 1.196, 11.163], [5.774, 4.853, 12.571], [1.116, 0.447, 8.42], [4.023, 4.1, 14.538], [8.209, 4.13, 6.812], [3.106, 8.949, 5.392], [7.891, 5.805, 16.995], [1.544, 7.555, 12.394], [8.182, 3.823, 10.854], [6.003, 9.727, 12.814], [8.014, 2.541, 7.044], [8.266, 6.064, 8.712], [7.529, 6.673, 15.661], [0.682, 6.831, 7.587], [0.907, 7.991, 6.509], [1.863, 2.278, 11.685], [4.891, 9.447, 11.68], [1.533, 2.036, 8.405], [9.174, 1.576, 17.181], [8.243, 2.182, 8.616], [1.515, 4.632, 10.187], [2.145, 10.183, 7.427], [6.48, 2.259, 6.636], [3.388, 1.725, 11.467], [10.131, 0.107, 7.857], [10.202, 5.732, 6.931], [0.338, 1.274, 16.984], [7.892, 6.78, 6.218], [8.597, 5.654, 7.162], [3.987, 2.076, 7.445], [8.492, 9.428, 5.98], [9.44, 6.12, 11.082], [0.881, 3.378, 10.998], [3.25, 6.604, 10.3], [8.392, 4.916, 13.218], [5.31, 1.259, 7.077], [0.48, 10.253, 5.421], [3.176, 5.452, 12.579], [3.064, 2.584, 8.643], [4.223, 2.82, 12.322], [3.648, 5.825, 17.55], [2.675, 5.5, 9.278], [2.929, 6.958, 11.886], [9.122, 4.749, 11.805], [2.419, 3.605, 18.871], [9.588, 2.954, 18.443], [2.287, 9.746, 22.699], [5.66, 8.644, 19.445], [2.704, 7.484, 17.121], [9.091, 7.138, 15.342], [9.286, 9.746, 22.698], [4.085, 9.973, 18.943], [1.997, 7.092, 20.415], [4.038, 9.42, 24.512], [4.291, 3.034, 20.407], [4.121, 0.461, 20.842], [0.433, 8.292, 20.619], [2.283, 1.774, 22.498], [0.562, 4.348, 18.928], [5.594, 3.479, 17.826], [3.936, 6.04, 20.645], [5.786, 4.495, 22.698], [0.417, 0.585, 20.756], [9.287, 4.498, 22.701], [5.794, 6.957, 20.373], [6.77, 2.975, 14.177], [4.036, 1.727, 24.452], [0.536, 6.98, 24.462], [4.038, 10.859, 22.981], [0.406, 4.929, 16.753], [7.537, 6.978, 24.457], [2.288, 4.498, 22.696], [0.526, 5.677, 20.867], [7.565, 0.642, 20.916], [5.619, 0.771, 18.568], [5.909, 1.747, 20.353], [0.539, 4.168, 24.511], [4.067, 9.054, 17.09], [5.786, 8.274, 24.088], [0.536, 10.861, 22.982], [7.599, 4.11, 18.23], [7.535, 4.168, 24.513], [0.536, 3.05, 20.511], [0.536, 9.422, 24.511], [9.284, 1.774, 22.501], [7.461, 3.061, 20.005], [4.298, 4.543, 18.888], [2.466, 0.72, 18.841], [0.465, 2.29, 14.613], [9.281, 1.828, 20.331], [9.397, 6.966, 20.342], [9.286, 8.274, 24.088], [9.288, 7.026, 22.504], [4.038, 6.978, 24.46], [5.786, 3.023, 24.087], [5.784, 1.773, 22.501], [0.536, 1.728, 24.454], [2.38, 2.048, 20.324], [7.535, 9.42, 24.512], [9.065, 8.053, 18.618], [5.784, 7.021, 22.504], [8.662, 0.371, 16.097], [9.287, 3.023, 24.087], [2.286, 8.275, 24.091], [9.247, 5.428, 18.985], [7.592, 6.349, 20.958], [0.537, 5.613, 22.988], [5.788, 9.745, 22.695], [4.037, 5.612, 22.986], [7.537, 1.727, 24.458], [9.893, 6.628, 17.225], [7.537, 5.61, 22.986], [2.285, 7.026, 22.507], [2.287, 3.023, 24.083], [7.538, 10.861, 22.984], [4.036, 4.169, 24.511], [3.798, 0.196, 11.858], [9.795, 9.948, 10.964], [1.774, 10.382, 15.112], [0.475, 9.787, 18.716], [7.748, 0.674, 13.818], [7.895, 2.622, 16.848], [4.693, 8.875, 14.761], [7.112, 9.744, 17.436], [0.58, 8.56, 14.343], [1.228, 10.396, 9.902], [2.642, 2.28, 15.948], [1.619, 4.187, 14.839], [1.233, 6.401, 18.632], [5.903, 0.259, 15.493], [6.102, 5.525, 19.089], [2.689, 8.48, 19.172], [9.543, 9.841, 13.239], [2.804, 7.431, 15.177], [5.078, 2.381, 15.866], [0.72, 8.153, 16.814]]}, "notes_on_the_results": {"known_limit": "Where our DFT code holds a lanthanide's 4f shell in the core, it uses pslibrary's PAW files with an added f projector. That projector was set by agreement with VASP, so a repeat in VASP isn't wholly independent. "}, "run_times": ["melt and quench of 2 cells with the learned potential PET-MAD, 64 runs (164 atoms): 1,977 to 4,476 s each on 4 vCPUs (AMD EPYC, Intel Xeon).", "r²SCAN relaxation in our DFT code, 128 runs (164 atoms): 141 to 1,120 s each on 16 vCPUs (AMD EPYC, Intel Xeon).", "HSE06 single point in our DFT code, 4 runs (164 atoms): 504 to 854 s each on 16 vCPUs (AMD EPYC, Intel Xeon)."]}